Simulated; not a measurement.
{"formula": "C9H10N4S2", "space_group": "P-1", "property": "point defect", "of": {"defect": "C vacancy", "site": ["C", "2i", 0.0875, 0.7186, 0.4414]}, "method": {"name": "HSE06 supercell at one k-point, with the atoms held where r²SCAN+rVV10 left them after a search in PBEsol, and corrected for its size", "program": "VASP 6.6.1, with our DFT code for the band gap and the permittivities, and pydefect 0.10.1 for the correction"}, "notes": ["Only the nearest neighbours are listed, so longer bonds may be left out.", "The remaining notes are on the crystal's structure and ground state.", "In a crystal of molecules, the gap in r²SCAN+rVV10 was typically 35 to 45% narrower than by G₀W₀ in our tests."], "caution": "Some of these results are doubtful; see the notes after them.", "values": {"host_band_gap_eV": 4.21, "stable_charges": [0, -1], "transition_levels": [{"charges": "0/-1", "above_valence_band_eV": 2.97, "below_conduction_band_eV": 1.23}]}, "structure": {"cell": {"a": 6.81, "b": 9.19, "c": 9.471, "alpha": 68.49, "beta": 72.32, "gamma": 73.67}, "sites": [["C", "2i", 0.0264, 0.176, 0.4811], ["C", "2i", 0.0875, 0.7186, 0.4414], ["C", "2i", 0.1881, 0.3624, 0.0768], ["C", "2i", 0.205, 0.0777, 0.0789], ["C", "2i", 0.2578, 0.2393, 0.0133], ["C", "2i", 0.2644, 0.1551, 0.607], ["C", "2i", 0.2729, 0.6456, 0.9447], ["C", "2i", 0.3871, 0.7151, 0.8038], ["C", "2i", 0.3945, 0.4344, 0.8433], ["H", "2i", 0.0308, 0.856, 0.5962], ["H", "2i", 0.0883, 0.3717, 0.1871], ["H", "2i", 0.0948, 0.063, 0.1918], ["H", "2i", 0.1328, 0.0578, 0.0004], ["H", "2i", 0.1859, 0.6993, 0.035], ["H", "2i", 0.2437, 0.6504, 0.4458], ["H", "2i", 0.3441, -0.0162, 0.0932], ["H", "2i", 0.4147, 0.8356, 0.7585], ["H", "2i", 0.4626, 0.1632, 0.7251], ["H", "2i", 0.4306, 0.958, 0.4016], ["N", "2i", 0.2241, 0.1044, 0.5072], ["N", "2i", 0.2768, 0.4875, 0.9667], ["N", "2i", 0.3879, 0.2851, 0.8668], ["N", "2i", 0.4437, 0.1064, 0.6566], ["S", "2i", 0.0573, 0.2968, 0.6726], ["S", "2i", 0.5057, 0.5845, 0.6939]], "relaxed_in": "r²SCAN+rVV10", "starting_structure": "a measured one from the Crystallography Open Database"}, "ground_state": {"method": "r²SCAN+rVV10", "program": "our DFT code", "energy_above_hull_meV_per_atom": 216, "magnetic_order": "none"}, "notes_on_the_results": {"notes": ["Charges from +2 to −2 were calculated, in a supercell of 100 atoms whose images lie 9.8 Å apart. There, at one mean-value k-point, away from Γ, VASP relaxed ten defect structures with PBEsol, and then, with r²SCAN+rVV10, the best at each charge that the defect held. A relaxation stops, often at its first step in the second functional, once it is predicted to gain under 4 meV more in the first or 8 meV in the second, and that gain is counted. One that runs out of steps may have up to 50 meV left. The size correction (after Kumagai and Oba) uses a static permittivity of 3.4 to 3.9 by axis. Of three sites it is on the one that is lowest at a charge of 0, by 0.42 and 1.39 eV in PBEsol. Its other charges were started only there, and on another site its levels may differ. Of the nine sites that C has, only three were calculated.", "VASP then ran HSE06 on two of the defect's structures and on the perfect cell, with the atoms held. Those are the states that were stable in r²SCAN or might become so, and the hybrid hasn't tested any other charge. The valence-band top is the perfect cell's highest level, moved by r²SCAN's step from its k-point to the true top, and the gap of 4.2 eV is HSE06's by our DFT code.", "As the Fermi level rises through the gap, the defect's charge goes from 0 to −1. (0/−1) lies 2.97 eV above the valence-band top and 1.23 eV below the conduction-band bottom. No positive state was found to be stable in the gap.", "Counting from the valence-band top, the study from r²SCAN+rVV10's energies, in the same gap, has (0/−1) at 2.77 eV.", "At a charge of 0, one H atom nearby moves 1.2 Å, into the empty site, and then has 1 C at 1.10 Å. At a charge of −1, with one unpaired electron and 59% of the atoms' spin on one C, one H atom nearby moves 1.4 Å, into the empty site, and then has 1 C at 1.09 Å.", "HSE06 often makes so wide a gap too narrow, by a few tenths of an eV or, in the widest, by over 2 eV, so levels may lie further from one edge or both than is given, and one just inside the true gap may be missed."], "on_the_method": {"known_error": "This sort of defect wasn't checked systematically, but donors' levels deeper than 0.1 eV were 0.3 eV from measured ones on average, and anion vacancies' 0.5 eV."}}, "run_times": {"this_property": ["Our DFT code, r²SCAN single point, 2 runs (50 atoms): 9 s (24 k-points) and 13 s (80 k-points) on 16 vCPUs (AMD EPYC).", "Our DFT code, r²SCAN single point with band energies, 4 runs (50 atoms): from 9 s (45 k-points, bands at 4 k-points) to 25 s (24 k-points, bands at 93 k-points) on 16 vCPUs (AMD EPYC), summing to 61 s.", "Our DFT code, HSE06 single point with band energies (50 atoms, 12 k-points, bands at 3 k-points): 2.4 min on 16 vCPUs (AMD EPYC).", "Our DFT code, r²SCAN DFPT Γ-point phonons, permittivity and Born charges with their ground state (50 atoms, 24 k-points, further k-points of its own for the field's response): 99 s on 16 vCPUs (AMD EPYC).", "pydefect, finite-size charge corrections, 11 runs: 2 to 3 s each on 4 vCPUs, summing to 23 s.", "Its runs, timed or not, include those on the perfect crystal, and the semilocal search for the defect's structures."]}}